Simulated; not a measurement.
{"formula": "InTaO4", "space_group": "P2/c", "property": "an insulator's quasiparticle gap, with spin–orbit coupling", "method": {"name": "G₀W₀ with spin–orbit coupling, starting from the crystal as relaxed in r²SCAN", "program": "dft", "run_in": "G₀W₀ with spin–orbit coupling", "as_run": ["G₀W₀ from r²SCAN, by the DFT code, on the structure that r²SCAN relaxed in the DFT code, with the screening's full dependence on frequency and without phonons. Each band edge is then moved as spin–orbit coupling moves it in r²SCAN."], "by_quantity": ["band gap, least direct gap: G₀W₀ from r²SCAN, plus r²SCAN's shift by spin–orbit coupling"], "in_general": "One step of many-body perturbation theory corrects the band edges, usually r²SCAN's. With elements beyond Ni, each then moves as spin–orbit coupling moves it in r²SCAN. Excitons and phonons are left out. On 23 heavy-atom crystals it missed measured gaps by 0.2 eV on average and 0.9 at worst, mostly too wide. Beyond those, CsF's was 0.8 too narrow. Copper's filled d levels make gaps about 1 eV too narrow, probably partly because our basis is incomplete. The DFT code calculates the quasiparticle levels, and r²SCAN's with and without the coupling. Our own scripts extrapolate the first in plane waves and k-points, interpolate them onto the crystal's denser bands, and add the coupling's effect.", "caveats": ["No parameter was fitted to measurement, but r²SCAN is G₀W₀'s usual start here because it came nearest to measured gaps in tests, which may have included this crystal."]}, "notes": ["G₀W₀ from r²SCAN, by the DFT code, on the structure that r²SCAN relaxed in the DFT code, with the screening's full dependence on frequency and without phonons. Each band edge is then moved as spin–orbit coupling moves it in r²SCAN."], "caution": "Some of these results are doubtful; see the notes after them.", "values": {"band_gap_by_G₀W₀_plus_r²SCAN's_shift_by_spin–orbit_coupling_in_eV": 5.7, "least_direct_gap_by_G₀W₀_plus_r²SCAN's_shift_by_spin–orbit_coupling_in_eV": 5.9, "excess_of_the_least_direct_gap_over_the_band_gap_by_G₀W₀_plus_r²SCAN's_shift_by_spin–orbit_coupling_in_eV": 0.21}, "structure": {"cell": {"a": 4.843, "b": 5.799, "c": 5.168, "beta": 91.31}, "sites": [["In", "2e", 0, 0.1772, 0.25], ["Ta", "2f", 0.5, 0.6733, 0.25], ["O", "4g", 0.2404, 0.1202, 0.5994], ["O", "4g", 0.2856, 0.3969, 0.0633]], "relaxed_in": "r²SCAN", "starting_structure": "a measured one from the Crystallography Open Database"}, "notes_on_the_results": {"notes": ["Band gap in G₀W₀, with spin–orbit coupling: 5.70 eV, indirect, from a point near k = (0.33, 0, −0.26) to a point near k = (0.14, 0, 0.46). The least direct gap is 5.90 eV, at a point near k = (0.09, 0, 0.4). Here k is in the reciprocal axes of the conventional cell. Without the coupling the band gap is 5.71 eV. The steps and the error that follow are of that gap.", "In r²SCAN, G₀W₀'s two edge states lie 4.26 eV apart. With bare exact exchange in place of r²SCAN's exchange and correlation they would lie 14.3 eV apart, so screening takes back 8.6 eV. The quasiparticles' weights Z are 0.77 at the top and 0.82 at the bottom.", "Convergence: 32 k-points, with the screening and the empty bands cut off at 100 eV, give an unconverged 5.42 eV. Extrapolating the mesh, from 16 and 32 points, changes that by 0.00 eV. Extrapolating the basis, by runs with harder PAW files and cutoffs of up to 260 eV on a coarser mesh, and by a remainder that is fitted to higher cutoffs in small cells, changes it by +0.29 eV. An edge lies between the mesh's points, where the correction is interpolated. The numerical error is about ±0.08 eV, mostly from the basis."], "on_the_method": {"caveats": ["An edge lies between the mesh's points, where the correction is interpolated. The numerical error is about ±0.08 eV, mostly from the basis."], "uncertainty_of_the_calculation": {"band gap": "0.08 eV"}}}, "run_times": {"this_calculation": ["G₀W₀@r²SCAN quasiparticle energies with their ground state, 5 runs (12 atoms): from 18 s (4 k-points, 379 bands, 100 eV screening cutoff) to 5.7 min (4 k-points, 770 bands, 165 eV screening cutoff) on 4 vCPUs, summing to 19 min.", "G₀W₀@r²SCAN quasiparticle energies with their ground state (12 atoms, 4 k-points, 1,453 bands, 260 eV screening cutoff): 3.6 min on 16 vCPUs (AMD EPYC).", "r²SCAN single point with band energies, 2 runs (12 atoms, 72 k-points): 5 s (bands at 9 k-points) and 11 s (bands at 5 k-points) on 4 vCPUs (Intel Xeon).", "r²SCAN+SOC single point with band energies (12 atoms, 72 k-points, with a search for the band edges over many further k-points): 1.9 min on 16 vCPUs (AMD EPYC).", "Together these used 2.8 vCPU-hours."]}}